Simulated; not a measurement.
{"formula": "Sc8RuZn2", "space_group": "C2/m", "property": "a calculation that gave no result", "of": {"calculation": "magnetocrystalline anisotropy", "settings": {"functional": "r2SCAN", "self-consistent": false}}, "method": {"name": "magnetocrystalline anisotropy, for the crystal as relaxed in r²SCAN", "program": "dft"}, "caution": "The crystal's structure or ground state is in some doubt; see the notes after the results.", "structure": {"cell": {"a": 16.03, "b": 4.826, "c": 6.315, "beta": 109.76}, "sites": [["Sc", "4i", 0.0918, 0, 0.438], ["Sc", "4i", 0.161, 0, 0.9651], ["Sc", "4i", 0.3057, 0, 0.7034], ["Sc", "4i", 0.4765, 0, 0.213], ["Ru", "2a", 0, 0, 0], ["Zn", "4i", 0.3194, 0, 0.2944]], "relaxed_in": "r²SCAN", "starting_structure": "a calculated one from the Alexandria database"}, "ground_state": {"method": "r²SCAN", "program": "dft", "energy_above_hull_meV_per_atom": 15, "magnetic_order": "ferromagnetic", "kind_of_order_is_decided_in_this_method": false}, "notes_on_the_results": {"notes": ["The anisotropy is not settled, since the spins' response to spin–orbit coupling could not be solved.", "The remaining notes are on the crystal's structure and ground state.", "The magnetic order is undecided, since the lowest states are too close to rank with confidence. DFT often gives a metal weak moments that the real one lacks, so this one's may not be real."]}, "run_times": {"this_calculation": ["r²SCAN single point with force-theorem magnetic anisotropy, stopped by an error (11 atoms, 243 k-points, spin-polarised): 72 s on 16 vCPUs (AMD EPYC)."]}}